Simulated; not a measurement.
{"material": "amorphous Hf₀.₆Sr₀.₄O₁.₆ on 4H-SiC", "family": "amorphous insulators on GaN and silicon carbide", "design": {"channel": "4H-SiC", "host": "Hf", "guest": "Sr", "share": 0.4, "nitrogen": 0}, "what": "one cell of amorphous Hf₀.₆Sr₀.₄O₁.₆", "formula": "Hf24Sr16O64", "method": "Quenched from the melt with the learned potential PET-MAD, which also gave the vibrations, and relaxed with its cell in r²SCAN (our DFT code). The gap with vibrations is from one snapshot, so its difference from the gap at rest is noisy. A gap is at Γ. It passes over one filled level for every 20 anions, and up to as many empty ones that are spread over fewer than ten atoms. The optical permittivity is from r²SCAN in VASP.", "check_against_measurements": {"summary": "Barriers for holes were compared with 18 photoemission values from three groups, mostly of simple oxides on GaN. A change of insulator within one group's values was 0.63 eV off, against 1.03 eV for predicting no change, but among the metal oxides alone it was hardly better than predicting no change. Barriers for electrons failed the same check (1.6 eV off, no better than no change), and oxynitrides, the interface's own dipole and the other properties are unchecked.", "properties": {"barrier for holes": {"bar": "missed, with an error in a change of 0.63 eV, where 0.5 was allowed and predicting no change gives 1.03", "least_change_taken_as_resolved": "0.65 eV"}}, "failed": {"barrier for electrons": "an error in a change of 1.63 eV, against a bar of 0.50 and 1.60 for predicting no change"}}, "known_limit": "Against 12 measured cases on GaN and SiC, ten of this method's conduction edges were within about 0.8 eV, as often high as low. MgO's was about 3 eV too low, and that of an oxide of Al and Ti 1.5 eV too high. So a change in the barrier for electrons between insulators was no better than predicting none.", "caveats": ["By our own rule, a cell is partly crystallised if its cations' strongest Bragg peak is over half a perfect crystal's. Glassy ones have 0.15 to 0.4 of it, and some lie between.", "The hybrid's gaps of these glasses can miss those of real films by about 2 eV either way. Silica's is 9.9 eV against a measured 8.9 (Afanas'ev and Stesmans, 2000), and MgO's barriers on GaN are 2.3 eV for holes and 0.1 for electrons, against a measured 1.2 and 2.8 (Supardan and colleagues, 2019)."], "quench_ps": 13.8, "partly_crystallised": false, "density_g_cm3": 6.776, "optical_permittivity_zz": 3.403, "gap_ev": {"r2scan": 3.93, "hse06": 4.937, "dielectric_dependent_pbe0": 6.076, "dielectric_dependent_pbe0_with_vibrations": 5.965}, "cations": {"Hf": {"anions_around": 5.792, "median_bond_angstrom": 2.078}, "Sr": {"anions_around": 6.312, "median_bond_angstrom": 2.52}}, "largest_force_left_ev_angstrom": 0.047, "structure_from_learned_potential": {"lattice_angstrom": [[11.912, 0.0, 0.0], [0.0, 11.912, 0.0], [0.0, 0.0, 11.912]], "sites_fractional": [["O", 0.029, 0.0656, 0.9149], ["O", 0.569, 0.5659, 0.5803], ["Hf", 0.8919, 0.794, 0.6973], ["O", 0.5312, 0.8765, 0.6793], ["Hf", 0.073, 0.1381, 0.3284], ["Sr", 0.4744, 0.4019, 0.9467], ["O", 0.4371, 0.538, 0.0915], ["O", 0.6758, 0.3391, 0.993], ["Sr", 0.5753, 0.6845, 0.4066], ["O", 0.1761, 0.6016, 0.0182], ["O", 0.7405, 0.9798, 0.3082], ["Sr", 0.0442, 0.2788, 0.8711], ["Hf", 0.904, 0.3495, 0.3376], ["O", 0.551, 0.8485, 0.2007], ["O", 0.8588, 0.415, 0.7171], ["Hf", 0.2505, 0.3792, 0.3735], ["Hf", 0.7823, 0.5641, 0.24], ["O", 0.4859, 0.1917, 0.8966], ["Sr", 0.0268, 0.4815, 0.0873], ["O", 0.9351, 0.8214, 0.3407], ["Hf", 0.7687, 0.4101, 0.869], ["Sr", 0.6407, 0.924, 0.0318], ["Hf", 0.7945, 0.7057, 0.944], ["Hf", 0.0644, 0.352, 0.5645], ["O", 0.925, 0.4475, 0.918], ["Sr", 0.0188, 0.8131, 0.1539], ["O", 0.0785, 0.3232, 0.3922], ["O", 0.7411, 0.7975, 0.7854], ["Sr", 0.5637, 0.6717, 0.7563], ["O", 0.1848, 0.7087, 0.2442], ["O", 0.3595, 0.724, 0.5591], ["Sr", 0.7527, 0.5001, 0.5591], ["O", 0.7516, 0.4005, 0.2805], ["Hf", 0.1209, 0.069, 0.0532], ["O", 0.4195, 0.0545, 0.2267], ["O", 0.6294, 0.7254, 0.9936], ["Sr", 0.9773, 0.6436, 0.4371], ["Hf", 0.281, 0.7094, 0.3892], ["O", 0.7954, 0.8675, 0.5652], ["O", 0.5543, 0.1401, 0.3669], ["O", 0.3948, 0.5324, 0.8062], ["Hf", 0.9669, 0.538, 0.7504], ["Hf", 0.4133, 0.9025, 0.5491], ["O", 0.0923, 0.2519, 0.0687], ["Hf", 0.6833, 0.9451, 0.6904], ["O", 0.4396, 0.9573, 0.9989], ["O", 0.6827, 0.0851, 0.6081], ["Hf", 0.2401, 0.5395, 0.8724], ["O", 0.2633, 0.391, 0.9607], ["O", 0.3934, 0.295, 0.4046], ["O", 0.1481, 0.7158, 0.4909], ["O", 0.7753, 0.622, 0.3908], ["Sr", 0.3003, 0.8547, 0.8989], ["Hf", 0.8703, 0.0192, 0.8881], ["O", 0.2282, 0.3677, 0.5443], ["O", 0.0491, 0.8411, 0.6594], ["O", 0.3641, 0.7338, 0.0514], ["O", 0.8454, 0.8766, 0.9847], ["O", 0.6881, 0.0243, 0.8501], ["Sr", 0.3742, 0.5137, 0.5974], ["O", 0.9345, 0.6879, 0.8376], ["O", 0.8791, 0.6446, 0.6296], ["O", 0.9302, 0.2098, 0.2646], ["Hf", 0.6526, 0.1889, 0.9051], ["Hf", 0.4415, 0.1143, 0.0431], ["O", 0.7191, 0.5662, 0.8604], ["O", 0.168, 0.9107, 0.0379], ["O", 0.2325, 0.2231, 0.2653], ["O", 0.2004, 0.0991, 0.4341], ["O", 0.8542, 0.6416, 0.0936], ["Hf", 0.1994, 0.7664, 0.6412], ["O", 0.6247, 0.6025, 0.2177], ["Hf", 0.2888, 0.6018, 0.1461], ["Hf", 0.8559, 0.9361, 0.4179], ["O", 0.8356, 0.1882, 0.8833], ["Hf", 0.2536, 0.3003, 0.103], ["O", 0.6159, 0.1229, 0.0677], ["Hf", 0.3576, 0.1341, 0.3673], ["O", 0.2183, 0.6886, 0.7844], ["O", 0.3287, 0.874, 0.3976], ["O", 0.4226, 0.2777, 0.115], ["Sr", 0.605, 0.2777, 0.2104], ["O", 0.4046, 0.6835, 0.2653], ["O", 0.8847, 0.3366, 0.501], ["Sr", 0.5384, 0.2052, 0.5612], ["O", 0.0741, 0.0236, 0.2083], ["O", 0.2712, 0.1344, 0.028], ["O", 0.2988, 0.5364, 0.4041], ["O", 0.0431, 0.2257, 0.6697], ["Sr", 0.1114, 0.0387, 0.6069], ["O", 0.0366, 0.51, 0.5948], ["O", 0.6676, 0.3009, 0.7705], ["Hf", 0.5756, 0.9789, 0.3148], ["O", 0.879, 0.9806, 0.732], ["O", 0.9712, 0.0554, 0.446], ["Hf", 0.5191, 0.6896, 0.1206], ["O", 0.1154, 0.4656, 0.7926], ["O", 0.9503, 0.5013, 0.2746], ["O", 0.2762, 0.9113, 0.6645], ["Sr", 0.8344, 0.2057, 0.661], ["O", 0.224, 0.4435, 0.2009], ["O", 0.4039, 0.0678, 0.5225], ["Sr", 0.324, 0.884, 0.1826], ["O", 0.5552, 0.8868, 0.4484]]}, "structure_after_r2scan": {"lattice_angstrom": [[12.136, -0.349, -0.125], [-0.349, 11.794, -0.016], [-0.125, -0.016, 11.499]], "sites_fractional": [["O", 0.0274, 0.0649, 0.904], ["O", 0.5722, 0.5817, 0.5857], ["Hf", 0.878, 0.794, 0.6875], ["O", 0.5051, 0.8694, 0.7224], ["Hf", 0.061, 0.1414, 0.3259], ["Sr", 0.4923, 0.4096, 0.9399], ["O", 0.4464, 0.5393, 0.0833], ["O", 0.6859, 0.3321, 0.9612], ["Sr", 0.6012, 0.7, 0.4177], ["O", 0.1835, 0.576, 0.0122], ["O", 0.7125, 0.9737, 0.3082], ["Sr", 0.0314, 0.274, 0.8639], ["Hf", 0.9046, 0.3573, 0.3348], ["O", 0.5403, 0.8535, 0.2182], ["O", 0.9012, 0.4224, 0.7146], ["Hf", 0.2414, 0.3753, 0.3822], ["Hf", 0.7813, 0.5635, 0.2387], ["O", 0.4922, 0.1929, 0.8382], ["Sr", 0.0424, 0.4554, 0.1006], ["O", 0.9163, 0.8224, 0.3231], ["Hf", 0.7864, 0.4172, 0.8566], ["Sr", 0.6553, 0.9428, 0.0682], ["Hf", 0.7924, 0.7158, 0.9501], ["Hf", 0.0631, 0.3793, 0.5897], ["O", 0.9383, 0.4692, 0.9244], ["Sr", 0.0233, 0.8031, 0.1482], ["O", 0.0747, 0.3301, 0.3985], ["O", 0.7302, 0.7988, 0.7743], ["Sr", 0.5587, 0.6713, 0.78], ["O", 0.2064, 0.7104, 0.2287], ["O", 0.3392, 0.715, 0.5729], ["Sr", 0.7453, 0.4903, 0.5774], ["O", 0.7549, 0.3943, 0.2633], ["Hf", 0.1223, 0.0623, 0.0446], ["O", 0.419, 0.0594, 0.2704], ["O", 0.6324, 0.7401, 0.9972], ["Sr", 0.9733, 0.6581, 0.4386], ["Hf", 0.2932, 0.7085, 0.385], ["O", 0.7818, 0.8621, 0.5491], ["O", 0.5884, 0.1438, 0.401], ["O", 0.3899, 0.5404, 0.8013], ["Hf", 0.9919, 0.5668, 0.7614], ["Hf", 0.4004, 0.8916, 0.5812], ["O", 0.1059, 0.2456, 0.0624], ["Hf", 0.6587, 0.9315, 0.6838], ["O", 0.4372, 0.9613, 0.9941], ["O", 0.6605, 0.0992, 0.6735], ["Hf", 0.2392, 0.518, 0.8622], ["O", 0.2784, 0.375, 0.9488], ["O", 0.381, 0.2922, 0.4303], ["O", 0.1523, 0.7512, 0.4552], ["O", 0.7778, 0.6087, 0.4], ["Sr", 0.297, 0.8396, 0.8899], ["Hf", 0.8656, 0.0166, 0.8791], ["O", 0.2215, 0.3745, 0.5589], ["O", 0.0329, 0.8232, 0.6335], ["O", 0.3719, 0.732, 0.0475], ["O", 0.848, 0.8832, 0.9932], ["O", 0.6942, 0.0077, 0.864], ["Sr", 0.3848, 0.5112, 0.5909], ["O", 0.9289, 0.711, 0.842], ["O", 0.8792, 0.6358, 0.6352], ["O", 0.933, 0.2208, 0.2504], ["Hf", 0.6622, 0.1818, 0.8579], ["Hf", 0.4456, 0.1241, 0.99], ["O", 0.722, 0.5659, 0.8602], ["O", 0.1682, 0.9054, 0.0311], ["O", 0.2263, 0.2183, 0.2727], ["O", 0.1788, 0.0819, 0.4402], ["O", 0.8506, 0.6531, 0.0984], ["Hf", 0.173, 0.7386, 0.6273], ["O", 0.6326, 0.6141, 0.2212], ["Hf", 0.3007, 0.5957, 0.141], ["Hf", 0.8413, 0.9348, 0.402], ["O", 0.8376, 0.1879, 0.8593], ["Hf", 0.2682, 0.2904, 0.0995], ["O", 0.6076, 0.134, 0.0342], ["Hf", 0.3324, 0.1301, 0.3931], ["O", 0.1658, 0.6623, 0.7884], ["O", 0.3826, 0.8649, 0.4029], ["O", 0.4353, 0.2695, 0.097], ["Sr", 0.6058, 0.2528, 0.2148], ["O", 0.4155, 0.6666, 0.2719], ["O", 0.8883, 0.3571, 0.502], ["Sr", 0.5281, 0.2144, 0.5907], ["O", 0.0614, 0.0252, 0.2016], ["O", 0.2776, 0.124, 0.0273], ["O", 0.2843, 0.5378, 0.4076], ["O", 0.0375, 0.2267, 0.6578], ["Sr", 0.0933, 0.0284, 0.6209], ["O", 0.0735, 0.5649, 0.5983], ["O", 0.6891, 0.3223, 0.7303], ["Hf", 0.5509, 0.9823, 0.358], ["O", 0.8837, 0.9783, 0.7185], ["O", 0.9487, 0.0649, 0.4427], ["Hf", 0.5239, 0.6977, 0.1272], ["O", 0.1175, 0.4374, 0.77], ["O", 0.952, 0.5115, 0.2743], ["O", 0.2559, 0.8909, 0.6751], ["Sr", 0.8397, 0.1944, 0.6254], ["O", 0.2381, 0.4324, 0.1995], ["O", 0.3954, 0.0596, 0.5405], ["Sr", 0.3348, 0.894, 0.1708], ["O", 0.5713, 0.9066, 0.5167]]}, "run_times": ["r²SCAN and HSE06 on the channel's crystal in our DFT code (8 atoms): 8 s on 16 vCPUs (Intel Xeon).", "melt, quench and vibrations of the glass with PET-MAD, 6 runs (104 atoms): 1,737 to 2,028 s each on 4 vCPUs (AMD EPYC).", "r²SCAN relaxation of the glass in our DFT code, 6 runs (104 atoms): 332 to 779 s each on 16 vCPUs (Intel Xeon).", "levels of the glass in our DFT code, once with HSE06 and twice with dielectric-dependent PBE0, 6 runs (104 atoms): 710 to 1,059 s each on 16 vCPUs (Intel Xeon).", "melt and quench of the insulator on the channel with PET-MAD, 10 runs (271 atoms): 1,146 to 1,581 s each on 16 vCPUs (AMD EPYC).", "r²SCAN relaxation of the stack in our DFT code, 10 runs (367 atoms): 189 to 1,115 s each on 16 vCPUs (Intel Xeon)."]}